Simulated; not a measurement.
{"formula": "As2Se3", "space_group": "P-1", "property": "point defect", "of": {"defect": "F on Se's site", "site": ["Se", "2i", 0.3219, 0.7824, 0.8853]}, "method": {"name": "HSE06 supercell at one k-point, with the atoms held where r²SCAN+rVV10 left them after a search in PBEsol, and corrected for its size", "program": "VASP 6.6.1, with our DFT code for the band gap and the permittivities, and pydefect 0.10.1 for the correction"}, "notes": ["Only the nearest neighbours are listed, so longer bonds may be left out.", "The remaining notes are on the crystal's structure and ground state.", "The gap in r²SCAN+rVV10 is typically 20 to 30% too narrow, by our tests."], "structure": {"cell": {"a": 6.063, "b": 9.103, "c": 10.547, "alpha": 102.12, "beta": 102.63, "gamma": 89.73}, "sites": [["As", "2i", 0.0573, 0.1292, 0.1643], ["As", "2i", 0.1786, 0.8173, 0.3373], ["As", "2i", 0.3925, 0.6878, 0.6667], ["As", "2i", 0.3942, 0.3701, 0.8275], ["Se", "2i", 0.0545, 0.2848, 0.8804], ["Se", "2i", 0.0854, 0.0779, 0.3829], ["Se", "2i", 0.2316, 0.3792, 0.2438], ["Se", "2i", 0.2604, 0.4275, 0.6104], ["Se", "2i", 0.3219, 0.7824, 0.8853], ["Se", "2i", 0.4955, 0.881, 0.2551]], "relaxed_in": "r²SCAN+rVV10", "starting_structure": "a guess, made by putting other elements into another crystal's structure, and relaxing or resizing it with learned potentials"}, "values": {"host_band_gap_eV": 1.9, "stable_charges": [1, -1], "transition_levels": [{"charges": "+1/-1", "above_valence_band_eV": 0.83, "below_conduction_band_eV": 1.08}]}, "ground_state": {"method": "r²SCAN+rVV10", "program": "our DFT code", "energy_above_hull_meV_per_atom": 21, "magnetic_order": "none"}, "notes_on_the_results": {"notes": ["Charges from +1 to −1 were calculated, in a supercell of 60 atoms whose images lie 11.0 Å apart. There, at one mean-value k-point, away from Γ, VASP relaxed 13 defect structures with PBEsol, and then, with r²SCAN+rVV10, the best at each charge that the defect held. A relaxation stops, often at its first step in the second functional, once it is predicted to gain under 4 meV more in the first or 8 meV in the second, and that gain is counted. One that runs out of steps may have up to 50 meV left. The size correction (after Kumagai and Oba) uses a static permittivity of 7.2 to 10.2 by axis. Of three sites it is on the one that is lowest at a charge of +1, by 0.09 and 0.30 eV in PBEsol. Its other charges were started only there, and on another site its levels may differ. Of the six sites that Se has, only three were calculated.", "VASP then ran HSE06 on three of the defect's structures and on the perfect cell, with the atoms held. Those are the states that were stable in r²SCAN or might become so, and the hybrid hasn't tested any other charge. The valence-band top is the perfect cell's highest level, moved by r²SCAN's step from its k-point to the true top, and the gap of 1.9 eV is HSE06's by our DFT code.", "As the Fermi level rises through the gap, the defect's charge goes from +1 to −1. (+1/−1) lies 0.83 eV above the valence-band top and 1.08 eV below the conduction-band bottom. It takes more than one electron at once (negative U), and there the charge 0 lies 0.30 eV higher.", "Counting from the valence-band top, the study from r²SCAN+rVV10's energies, in the same gap, has (+1/−1) at 0.69 eV.", "At a charge of +1, it has 1 As at 1.79 Å, where Se had 2 As at 2.42 Å (of which 1 As is now 3.10 Å away), and lies 0.8 Å off the site, and one As atom has moved 1.0 Å away from the defect's site. At a charge of −1, it has 1 As at 1.98 Å, where Se had 2 As at 2.42 Å (of which 1 As is now 3.16 Å away), and lies 1.5 Å off the site, and one As atom has moved 1.4 Å towards the defect's site.", "The remaining notes are on the crystal's structure and ground state.", "The crystal lies 21 meV per atom above another structure of this formula, a measured one (COD 9011471) in space group P2_1/c."], "on_the_method": {"known_error": "Twenty donors' levels were 0.13 eV from measured ones on average, but the eight deeper than 0.1 eV were 0.3 off and the worst 1.2."}}, "run_times": {"this_property": ["Our DFT code, r²SCAN single point (20 atoms, 24 k-points): 25 s on 4 vCPUs (AMD EPYC).", "Our DFT code, r²SCAN single point (20 atoms, 72 k-points): 20 s on 16 vCPUs (AMD EPYC).", "Our DFT code, r²SCAN single point with band energies, 3 runs (20 atoms, 24 k-points): from 15 s (bands at 15 k-points) to 26 s (bands at 84 k-points) on 16 vCPUs (AMD EPYC), summing to 61 s.", "Our DFT code, HSE06 single point with band energies (20 atoms, 30 k-points, bands at 4 k-points): 6.8 min on 32 vCPUs (Intel Xeon).", "Our DFT code, r²SCAN single point with band energies (20 atoms, 45 k-points, bands at 4 k-points): 17 s on 16 vCPUs (Intel Xeon).", "Our DFT code, r²SCAN DFPT Γ-point phonons, permittivity and Born charges with their ground state (20 atoms, 36 k-points, further k-points of its own for the field's response): 4.5 min on 16 vCPUs (Intel Xeon).", "pydefect, finite-size charge corrections, 14 runs: 2 to 3 s each on 4 vCPUs (AMD EPYC), summing to 38 s.", "Its runs, timed or not, include those on the perfect crystal, and the semilocal search for the defect's structures."]}}